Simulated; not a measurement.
{"formula": "Mg2InBi2", "space_group": "P2_1/m", "property": "Bader charges", "method": {"name": "r²SCAN+rVV10, with Bader's analysis of the density", "program": "our DFT code", "known_error": "In our tests on over 100 crystals, our DFT code's and VASP's mean charges of an element differed by 0.01 e in the median, and by about 0.3 e at most, in perchlorates, where our DFT code's match a calculation with all the electrons."}, "notes": ["Sites are numbered by element in the order of the structure's list, and are given only where an element's atoms differ by 0.05 e or more.", "A Bader charge is not an oxidation state: in a salt it's usually smaller, and in an alloy it also counts how the atoms share the space.", "Our own script averages the atoms' charges, and gives any maximum of the density on a bond between two like atoms of a non-metal or metalloid to those atoms.", "Electrons between the atoms, as in an electride, count as an atom's unless the density has a maximum there.", "The values leave out spin–orbit coupling."], "values": {"mean_charges_e": {"Mg": 1.5, "In": 0.1, "Bi": -1.55}, "charges_of_unlike_sites_e": {"Bi1": -1.89, "Bi2": -1.21}, "mean_basin_volumes_Å3": {"Mg": 7.9, "In": 28.8, "Bi": 46.9}}, "structure": {"cell": {"a": 8.018, "b": 4.484, "c": 8.349, "beta": 112.85}, "sites": [["Mg", "2e", 0.0399, 0.25, 0.2462], ["Mg", "2e", 0.6174, 0.25, 0.1254], ["In", "2e", 0.5199, 0.25, 0.6765], ["Bi", "2e", 0.2166, 0.25, 0.9926], ["Bi", "2e", 0.7931, 0.25, 0.5042]], "relaxed_in": "r²SCAN+rVV10", "starting_structure": "a calculated one from the Alexandria database"}, "ground_state": {"method": "r²SCAN+rVV10", "program": "our DFT code", "energy_above_hull_meV_per_atom": 55, "magnetic_order": "none"}, "notes_on_the_results": {"notes": ["The remaining notes are on the crystal's structure and ground state.", "Spin–orbit coupling takes the ground state's density of states at the Fermi level from 0.27 to 0.38 per eV per atom."]}, "run_times": {"this_property": ["Our DFT code, r²SCAN+rVV10 single point with Bader charges (10 atoms, 336 k-points): 20 s on 16 vCPUs (AMD EPYC)."]}}